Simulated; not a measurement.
{"formula": "MgNi5P", "space_group": "P4/mmm", "property": "plasma frequency and Fermi velocity", "method": {"name": "r²SCAN", "program": "The DFT code and BoltzTraP2 26.3.1", "known_error": "In our tests on 28 metals, its plasma frequencies missed the measured ones by 13% in the median and were mostly too high, most of all in the magnets Fe and FeSn, at 1.7 and 2.6 times the measured."}, "notes": ["BoltzTraP2 interpolated the bands from 555 irreducible k-points. The sums over the Fermi surface are at 300 K, without spin–orbit coupling. The plasma frequency is Drude's, unscreened. All electrons are taken to have one mean free path λ, which isn't calculated. Correlations that make electrons heavier are left out.", "These are the figures of the magnetic order that is given, and can change much with that order."], "caution": "The crystal's structure or ground state is in some doubt; see the notes after the results.", "values": {"plasma_frequency_eV": 3.36, "rms_fermi_velocity_1e5_m_per_s": 2.86, "resistivity_times_mean_free_path_1e-16_ohm_m2": 15.4, "lowest_plasma_frequency_eV": 3.3, "highest_plasma_frequency_eV": 3.46, "resistivity_times_mean_free_path_along_best_axis_1e-16_ohm_m2": 14.2, "resistivity_times_mean_free_path_along_worst_axis_1e-16_ohm_m2": 16.1, "spin_polarisation_of_current_percent": 0}, "structure": {"cell": {"a": 3.583, "c": 6.349}, "sites": [["Mg", "1a", 0, 0, 0], ["Ni", "1c", 0.5, 0.5, 0], ["Ni", "4i", 0, 0.5, 0.2963], ["P", "1d", 0.5, 0.5, 0.5]], "relaxed_in": "r²SCAN", "starting_structure": "a calculated one from the Alexandria database"}, "ground_state": {"method": "r²SCAN", "program": "dft", "energy_above_hull_meV_per_atom": 64, "magnetic_order": "ferromagnetic", "kind_of_order_is_decided_in_this_method": false}, "notes_on_the_results": {"notes": ["The plasma frequency is 3.30 eV in the ab plane and 3.46 along c, with a root mean square of 3.36.", "The resistivity times λ is 16.1 × 10⁻¹⁶ Ω m² in the ab plane and 14.2 along c, with a harmonic mean of 15.4.", "The mean plasma frequency is 2.37 eV for the majority spin and 2.38 eV for the minority spin, which add in squares. In these sums the two spins have 0.16 and 0.46 states per eV and atom, with root-mean-square velocities of 4.00 and 2.35 × 10⁵ m/s. With one relaxation time, the current's spin polarisation is 0%.", "The remaining notes are on the crystal's structure and ground state.", "The magnetic order is undecided, since no order with opposed spins was tried. DFT often gives a metal weak moments that the real one lacks, so this one's may not be real."]}, "run_times": {"this_property": ["r²SCAN single point with band energies, 5 runs (7 atoms, 1,152 k-points, spin-polarised): from 6 s (bands at 90 k-points) to 20 s (bands at 320 k-points) on 16 vCPUs (AMD EPYC), summing to 77 s.", "BoltzTraP2, band interpolation and Boltzmann transport, 3 runs (7 atoms, 12 bands): from 8 s (224 irreducible k-points) to 11 s (555 irreducible k-points) on 4 vCPUs (AMD EPYC), summing to 28 s.", "Together these used 22 vCPU-minutes."]}}